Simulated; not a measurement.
{"formula": "WMoSeS3", "space_group": "P3m1", "property": "electronic permittivity and Born charges", "method": {"name": "HSE06 perturbation theory, with the ions held, on the structure from r²SCAN+rVV10", "program": "dft", "known_error": "In our tests of HSE06 on 19 crystals without moments, the electronic permittivity was typically 2% from the measured one, and at worst 35% too low."}, "notes": ["The indices and the reflectance, at normal incidence, hold well below the gap and above the vibrations, and the polarisability is by Clausius and Mossotti's relation. A single permittivity is a mean over directions, and the single index and the reflectance follow from the mean electronic permittivity. The principal indices are listed lowest first, and the birefringence is their spread.", "Tensors have x along a and y in the plane of a and b, and a Born tensor is that of the atom at its site's listed position, with a row for each direction of the field. An element's sites are numbered in the structure's order.", "The structure's stability wasn't tested in HSE06.", "The values leave out spin–orbit coupling."], "caution": "Some of these results are doubtful; see the notes after them.", "structure": {"cell": {"a": 3.201, "c": 25.276}, "sites": [["W", "1a", 0, 0, 0], ["W", "1b", "1/3", "2/3", 0.2461], ["Mo", "1a", 0, 0, 0.4917], ["Mo", "1b", "1/3", "2/3", 0.7455], ["Se", "1a", 0, 0, 0.6784], ["Se", "1a", 0, 0, 0.8125], ["S", "1a", 0, 0, 0.1847], ["S", "1a", 0, 0, 0.3075], ["S", "1b", "1/3", "2/3", 0.0614], ["S", "1b", "1/3", "2/3", 0.4305], ["S", "1b", "1/3", "2/3", 0.5529], ["S", "1b", "1/3", "2/3", 0.9386]], "relaxed_in": "r²SCAN+rVV10", "starting_structure": "a calculated one from the Alexandria database"}, "values": {"electronic_permittivity": 11.1, "refractive_index": 3.34, "principal_refractive_indices": [2.352, 3.736, 3.736], "birefringence": 1.383, "reflectance_below_the_gap": 0.291, "electronic_polarisability_Å3_per_formula_unit": 20.7, "electronic_permittivity_tensor": [[14.0, 0, 0], [0, 14.0, 0], [0, 0, 5.53]], "born_charges_e": [{"site": "W1", "mean": -0.45, "tensor": [[-0.49, 0, 0], [0, -0.49, 0], [0, 0, -0.36]]}, {"site": "W2", "mean": -0.44, "tensor": [[-0.49, 0, 0], [0, -0.49, 0], [0, 0, -0.35]]}, {"site": "Mo1", "mean": -0.81, "tensor": [[-0.97, 0, 0], [0, -0.97, 0], [0, 0, -0.5]]}, {"site": "Mo2", "mean": -1.44, "tensor": [[-1.89, 0, 0], [0, -1.89, 0], [0, 0, -0.55]]}, {"site": "Se1", "mean": 0.71, "tensor": [[0.94, 0, 0], [0, 0.94, 0], [0, 0, 0.25]]}, {"site": "Se2", "mean": 0.72, "tensor": [[0.94, 0, 0], [0, 0.94, 0], [0, 0, 0.27]]}, {"site": "S1", "mean": 0.22, "tensor": [[0.25, 0, 0], [0, 0.25, 0], [0, 0, 0.17]]}, {"site": "S2", "mean": 0.22, "tensor": [[0.25, 0, 0], [0, 0.25, 0], [0, 0, 0.17]]}, {"site": "S3", "mean": 0.22, "tensor": [[0.25, 0, 0], [0, 0.25, 0], [0, 0, 0.17]]}, {"site": "S4", "mean": 0.41, "tensor": [[0.49, 0, 0], [0, 0.49, 0], [0, 0, 0.25]]}, {"site": "S5", "mean": 0.42, "tensor": [[0.49, 0, 0], [0, 0.49, 0], [0, 0, 0.29]]}, {"site": "S6", "mean": 0.23, "tensor": [[0.25, 0, 0], [0, 0.25, 0], [0, 0, 0.2]]}]}, "ground_state": {"method": "r²SCAN+rVV10", "program": "dft", "energy_above_hull_meV_per_atom": 10, "magnetic_order": "none"}, "notes_on_the_results": {"notes": ["Those differ slightly, which adds to the error of any difference between the runs, and can by itself fail a check.", "The field's k-mesh was a little too coarse. So HSE06's response is corrected by two thirds of the change that r²SCAN shows from that mesh to a converged one, since HSE06's electronic permittivity changed by about that share in our tests. Uncorrected, the mean electronic permittivity is 11.04.", "Where the gap without exact exchange is narrow or closed, as it is here, HSE06's electronic permittivity can be far off.", "The remaining notes are on the crystal's structure and ground state.", "At its size, the gap in r²SCAN+rVV10 is typically 20 to 40% too narrow, by our tests, and can be under half the real one."]}, "run_times": {"this_property": ["HSE06 single point (12 atoms, 49 k-points): 22 s on 16 vCPUs (AMD EPYC).", "HSE06 DFPT permittivity and Born charges with their ground state (12 atoms, 49 k-points): 6.0 min on 32 vCPUs (AMD EPYC).", "r²SCAN DFPT permittivity and Born charges with their ground state (12 atoms, 49 k-points): 44 s on 16 vCPUs (AMD EPYC).", "r²SCAN DFPT permittivity and Born charges with their ground state (12 atoms, 144 k-points, further k-points of its own for the field's response): 33 s on 16 vCPUs (AMD EPYC).", "Together these used 3.7 vCPU-hours."]}}